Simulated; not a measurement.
{"material": "NbNiB2", "space_group": "Pnma (62)", "method": "Plane-wave PAW DFT in our DFT code, on a perfect, fully ordered crystal, which may really be disordered, or stable only at another pressure or temperature. The main method, r²SCAN, relaxed it at 0 K within its space group, and searched its primitive cell for a lower electronic or magnetic state. Its Fermi surface is in r²SCAN, PBEsol, LAK (the meta-GGA of Lebeda, Aschebrock and Kümmel), HSE06 and r²SCAN with spin–orbit coupling, all from that structure and any moments, with no further search. Spin–orbit coupling is left out unless it's named. The interpolated bands were cut into sheets at a row of energies, for a thermal mean at 295 K, and Chambers's formula was summed over the electrons' semiclassical orbits on them, without magnetic breakdown. Except in any section on phonons, the scattering isn't calculated. Every state is assumed to have either the same mean free path λ or the same relaxation time, whose size then cancels from the weak-field Hall coefficient.", "definitions": "The Hall tensor R is that of E = (R B) × J, and is negative for electrons. Its mean is a third of its trace. The Hall density is 1/|eR|, from that mean, and counts the carriers only for a single round pocket. ρλ is the resistivity times an equal path, and its mean is that of the mean conductivity. The Hall mobility is the size of the mean R over the mean resistivity, so in an anisotropic metal it mixes directions. It's left out where the anisotropy is extreme, or puts it above the mobility for every choice of axes. The ballistic conductance is per area of the named plane. x lies along a, y in the plane of a and b, and z at right angles to both.", "tests": "Our tests, as shares of a Hall tensor's largest component (or of 0.5e-10 m³/C, if that is more), for assumed scattering: in the main method, finer meshes and sheets moved about 4,000 metals' tensors at 0 K by a median 0.3%, about one in 100 by over 10%, and the worst by 56%. Our own sum over the triangles stands in for the orbits where the usual sheets failed, where ρλ differs over tenfold between directions, or where the tensors at 0 and 295 K lie very far apart. In PBEsol, VASP with BoltzTraP2 repeated 131 cells of up to 8 atoms within a median 2.5% for equal paths and 5% for equal times, though a tenth were over about 20% off, and the worst 73%. The finer settings moved the mean transverse magnetoresistance at 100 T nm by a median 0.3% of itself and up to 20%, where it's over 0.001%. HSE06's k-mesh is twice as coarse as the others', and neither it nor the phonons' meshes were tested.", "lab_check": "Our Hall coefficients missed their lab check, which was fixed beforehand for equal paths. In 15 nonmagnetic compounds at room temperature, two of them silicides and none an aluminide, the main method's differed from the measured ones by a median 59%, with one sign wrong, and 5 of 14 elements' signs were wrong too. For equal times the compounds' differed by 57%, with no sign wrong. With the phonons' own scattering they differed by 39%, with no sign wrong, in the 14 that gave a value. Most of the measurements are of films or were read off figures, and three doubtful ones were left out. Other studies of three of our worst misses, which we looked for only afterwards, differ from those used by up to tenfold and lie nearer to ours, so these figures may overstate our errors up to twofold.", "series": ["Crystals in Pnma with 4 Nb, 4 Ni and 4+4 X in the primitive cell: Hall coefficients"], "doubts": ["Some of these results are doubtful; see the notes after them."], "with_the_phonons'_scattering": "Its phonons weren't calculated, so its stability is unchecked too.", "Hall_coefficient_at_295_K_for_assumed_scattering_1e-10_m3_C": {"r²SCAN": {"equal_mean_free_paths": {"field along a": -10.5, "field along b": 4.14, "field along c": 0.78, "mean": -1.86}, "equal_relaxation_times": {"field along a": -12.1, "field along b": 3.86, "field along c": 0.741, "mean": -2.51}}, "PBEsol": {"equal_mean_free_paths": {"field along a": -11.3, "field along b": 3.46, "field along c": 0.682, "mean": -2.38}, "equal_relaxation_times": {"field along a": -12.4, "field along b": 3.28, "field along c": 0.678, "mean": -2.81}}, "LAK": {"equal_mean_free_paths": {"field along a": -11.9, "field along b": 4.37, "field along c": 0.627, "mean": -2.29}, "equal_relaxation_times": {"field along a": -13.5, "field along b": 4.06, "field along c": 0.583, "mean": -2.96}}, "HSE06": {"equal_mean_free_paths": {"field along a": -2.71, "field along b": 8.09, "field along c": 1.38, "mean": 2.25}, "equal_relaxation_times": {"field along a": -5.58, "field along b": 6.69, "field along c": 1.16, "mean": 0.757}}, "r²SCAN with spin–orbit coupling": {"equal_mean_free_paths": {"field along a": -9.64, "field along b": 4.34, "field along c": 0.755, "mean": -1.52}, "equal_relaxation_times": {"field along a": -10.9, "field along b": 4.11, "field along c": 0.439, "mean": -2.12}}}, "its_mean_for_equal_paths": {"sign": "The methods disagree on its sign.", "range_across_methods_1e-10_m3_C": 4.63, "as_percent_of_their_mean_size": 220.0}, "from_that_mean": {"r²SCAN": {"sign": "as of electrons", "Hall_density_1e22_per_cm3": 3.36, "Hall_density_per_atom": 0.321, "Hall_mobility_for_each_nm_of_path_cm2_V_s": 0.835}, "PBEsol": {"sign": "as of electrons", "Hall_density_1e22_per_cm3": 2.62, "Hall_density_per_atom": 0.251, "Hall_mobility_for_each_nm_of_path_cm2_V_s": 1.09}, "LAK": {"sign": "as of electrons", "Hall_density_1e22_per_cm3": 2.73, "Hall_density_per_atom": 0.261, "Hall_mobility_for_each_nm_of_path_cm2_V_s": 1.01}, "HSE06": {"sign": "as of holes", "Hall_density_1e22_per_cm3": 2.77, "Hall_density_per_atom": 0.265, "Hall_mobility_for_each_nm_of_path_cm2_V_s": 0.966}, "r²SCAN with spin–orbit coupling": {"sign": "as of electrons", "Hall_density_1e22_per_cm3": 4.12, "Hall_density_per_atom": 0.393, "Hall_mobility_for_each_nm_of_path_cm2_V_s": 0.669}}, "by_band_in_r²SCAN_for_equal_paths": {"about": "The bands near the Fermi level, upwards in energy, but for those with next to no part. Two that a screw axis sticks together on a face of the zone count as one.", "bands": [{"percent_of_the_conductivity": 50.6, "part_of_the_mean_Hall_coefficient_1e-10_m3_C": 7.29}, {"percent_of_the_conductivity": 49.4, "part_of_the_mean_Hall_coefficient_1e-10_m3_C": -9.14}]}, "magnetoresistance": {"about": "The rise of the resistivity in a field, in % and to no finer than 0.001, for equal paths. It depends only on the field times the path. A mean is over fields and currents along x, y and z. These values have no lab check.", "transverse_mean": {"r²SCAN": {"100 T nm": 1.9, "1000 T nm": 45.0}, "PBEsol": {"100 T nm": 1.8, "1000 T nm": 46.0}, "LAK": {"100 T nm": 1.9, "1000 T nm": 42.0}, "HSE06": {"100 T nm": 2.2, "1000 T nm": 41.0}, "r²SCAN with spin–orbit coupling": {"100 T nm": 3.1, "1000 T nm": 70.0}}, "longitudinal_mean": {"r²SCAN": {"100 T nm": 0.69, "1000 T nm": 15.0}, "PBEsol": {"100 T nm": 0.65, "1000 T nm": 15.0}, "LAK": {"100 T nm": 0.72, "1000 T nm": 15.0}, "HSE06": {"100 T nm": 0.85, "1000 T nm": 16.0}, "r²SCAN with spin–orbit coupling": {"100 T nm": 0.59, "1000 T nm": 9.1}}, "in_r²SCAN_at_100_T_nm": {"field along x": {"current along x": 0.46, "current along y": 1.9, "current along z": 3.3}, "field along y": {"current along x": 0.77, "current along y": 0.73, "current along z": 2.1}, "field along z": {"current along x": 1.2, "current along y": 2.1, "current along z": 0.89}}}, "Fermi_surface": {"r²SCAN": {"rho_lambda_1e-16_ohm_m2": {"along a": 15.2, "along b": 20.7, "along c": 47.9, "mean": 22.2}, "mean_speed_1e5_m_s": 3.96, "ballistic_conductance_1e15_S_m2": {"(001)": 0.198, "(100)": 0.435, "(010)": 0.372, "(110)": 0.358, "(101)": 0.376, "(011)": 0.354, "(111)": 0.347}}, "PBEsol": {"rho_lambda_1e-16_ohm_m2": {"along a": 15.4, "along b": 19.9, "along c": 45.1, "mean": 21.8}, "mean_speed_1e5_m_s": 3.79, "ballistic_conductance_1e15_S_m2": {"(001)": 0.206, "(100)": 0.435, "(010)": 0.382, "(110)": 0.366, "(101)": 0.378, "(011)": 0.364, "(111)": 0.355}}, "LAK": {"rho_lambda_1e-16_ohm_m2": {"along a": 15.2, "along b": 21.1, "along c": 51.3, "mean": 22.6}, "mean_speed_1e5_m_s": 3.99, "ballistic_conductance_1e15_S_m2": {"(001)": 0.188, "(100)": 0.433, "(010)": 0.365, "(110)": 0.351, "(101)": 0.372, "(011)": 0.347, "(111)": 0.34}}, "HSE06": {"rho_lambda_1e-16_ohm_m2": {"along a": 16.0, "along b": 21.3, "along c": 52.4, "mean": 23.3}, "mean_speed_1e5_m_s": 4.94, "ballistic_conductance_1e15_S_m2": {"(001)": 0.187, "(100)": 0.417, "(010)": 0.358, "(110)": 0.344, "(101)": 0.357, "(011)": 0.341, "(111)": 0.333}}, "r²SCAN with spin–orbit coupling": {"rho_lambda_1e-16_ohm_m2": {"along a": 15.3, "along b": 21.5, "along c": 48.1, "mean": 22.7}, "mean_speed_1e5_m_s": 3.9, "ballistic_conductance_1e15_S_m2": {"(001)": 0.195, "(100)": 0.428, "(010)": 0.358, "(110)": 0.349, "(101)": 0.37, "(011)": 0.341, "(111)": 0.339}}}, "at_0_K": {"Hall_coefficient_1e-10_m3_C": {"r²SCAN": {"equal_mean_free_paths": {"field along a": -10.6, "field along b": 3.98, "field along c": 1.11, "mean": -1.84}, "equal_relaxation_times": {"field along a": -13.4, "field along b": 3.82, "field along c": 0.861, "mean": -2.9}}}, "largest_change_of_a_component_with_finer_meshes_and_sheets_in_r²SCAN": {"equal_mean_free_paths": {"1e-10_m3_C": 0.004, "percent_of_the_largest_component": 0.0}, "equal_relaxation_times": {"1e-10_m3_C": 0.009, "percent_of_the_largest_component": 0.1}}}, "copper_calculated_likewise": {"Hall_coefficient_at_295_K_1e-10_m3_C": {"with_the_phonons'_scattering": {"r²SCAN": -0.399, "PBEsol": -0.389, "RPBE": -0.477}, "equal_mean_free_paths": {"r²SCAN": -0.357, "PBEsol": -0.358, "LAK": -0.35, "HSE06": -0.375}, "equal_relaxation_times": {"r²SCAN": -0.452, "PBEsol": -0.453, "LAK": -0.444, "HSE06": -0.472}}, "transverse_magnetoresistance_at_100_T_nm_percent": {"r²SCAN": 0.027, "PBEsol": 0.027, "LAK": 0.027, "HSE06": 0.028}}, "structure_in_r²SCAN": {"conventional_cell": {"lengths_A": [5.9968, 3.1249, 8.1582], "angles_deg": [90.0, 90.0, 90.0]}, "primitive_vectors_A": [[5.9968, 0.0, 0.0], [0.0, 3.1249, 0.0], [0.0, 0.0, 8.1582]], "fractional_sites": [["Nb", 0.1322, 0.25, 0.1326], ["Nb", 0.3678, 0.75, 0.6326], ["Nb", 0.8678, 0.75, 0.8674], ["Nb", 0.6322, 0.25, 0.3674], ["Ni", 0.4997, 0.25, 0.885], ["Ni", 0.0003, 0.75, 0.385], ["Ni", 0.5003, 0.75, 0.115], ["Ni", 0.9997, 0.25, 0.615], ["B", 0.1724, 0.25, 0.8314], ["B", 0.3276, 0.75, 0.3314], ["B", 0.8276, 0.75, 0.1686], ["B", 0.6724, 0.25, 0.6686], ["B", 0.2392, 0.25, 0.4234], ["B", 0.2608, 0.75, 0.9234], ["B", 0.7608, 0.75, 0.5766], ["B", 0.7392, 0.25, 0.0766]]}, "notes_on_the_results": {"doubts": ["In HSE06 the program warned of a possible lower state, with a gap or unpaired spins, though true metals can get that warning too. None was searched for.", "In r²SCAN its bands' parts of the mean Hall coefficient for equal paths nearly cancel, so unequal scattering could change even its sign.", "In r²SCAN its ρλ differs 3.1-fold between directions, so a polycrystal's Hall coefficient can lie far from this mean."]}, "run_times": ["r²SCAN relaxation of the crystal, with a search for lower electronic states, in our DFT code (16 atoms): 195 s on 32 vCPUs (AMD EPYC).", "r²SCAN Fermi sheets at 295 K, with their orbits in a magnetic field, in our DFT code (16 atoms): 184 s on 16 vCPUs (AMD EPYC).", "r²SCAN Fermi sheets at 0 K, with their orbits in a magnetic field, in our DFT code, 2 runs (16 atoms): 23 to 81 s each on 16 vCPUs (AMD EPYC).", "PBEsol Fermi sheets at 295 K, with their orbits in a magnetic field, in our DFT code (16 atoms): 195 s on 16 vCPUs (Intel Xeon).", "LAK Fermi sheets at 295 K, with their orbits in a magnetic field, in our DFT code (16 atoms): 357 s on 16 vCPUs (Intel Xeon).", "HSE06 Fermi sheets at 295 K, with their orbits in a magnetic field, in our DFT code (16 atoms): 423 s on 16 vCPUs (Intel Xeon).", "r²SCAN with spin–orbit coupling Fermi sheets at 295 K, with their orbits in a magnetic field, in our DFT code (16 atoms): 219 s on 16 vCPUs (AMD EPYC 9R45)."]}